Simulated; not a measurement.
{"formula": "ZnTi6N4", "space_group": "Cmcm", "property": "band gap", "method": {"name": "HSE06, without phonons or spin–orbit coupling", "program": "dft", "known_error": "In our tests HSE06 closed several narrow gaps, of up to 0.3 eV, and an optical one of 0.75 eV. A zero can also be false where the real crystal has a lower symmetry."}, "notes": ["The calculation keeps the crystal's symmetry, so it could miss a gap that needs orbitals or charges to order, or atoms to pair."], "values": {"band_gap_eV": 0.0}, "structure": {"cell": {"a": 3.057, "b": 10.205, "c": 15.853}, "sites": [["Zn", "4c", 0, 0.1619, 0.25], ["Ti", "4a", 0, 0, 0], ["Ti", "4c", 0, 0.8605, 0.25], ["Ti", "8f", 0, 0.2791, 0.0792], ["Ti", "8f", 0, 0.464, 0.6474], ["N", "8f", 0, 0.0915, 0.6211], ["N", "8f", 0, 0.3619, 0.5395]], "relaxed_in": "r²SCAN", "starting_structure": "a calculated one from the Alexandria database"}, "ground_state": {"method": "r²SCAN", "program": "dft", "energy_above_hull_meV_per_atom": 25, "band_gap_eV": 0.0, "magnetic_order": "none"}, "run_times": {"this_property": ["HSE06 single point with band energies (22 atoms, 96 k-points, bands at 11 k-points): 7.9 min on 16 vCPUs (AMD EPYC 9R45).", "HSE06 single point (22 atoms, 96 k-points): 3.0 min on 16 vCPUs (AMD EPYC).", "Together these used 2.9 vCPU-hours."]}}